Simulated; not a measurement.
{"film": "amorphous Al₂SiO₅", "guest": "Sr", "method": "Plane-wave PAW DFT in our DFT code, at Γ, in fixed periodic cells with one added atom of the guest. Many starts were proposed by a learned potential, and r²SCAN found every structure here, with a cutoff of 330 eV, coarse grids and a held total spin. Energies are single points at those structures, with a free spin and the program's search for lower electronic states, in r²SCAN, r²SCAN+rVV10 and PBEsol at 570 eV, and in HSE06 and DD-PBE0 at 510 eV. (The cutoffs are smooth, and the program's warnings quote their upper ends, 10% higher.) Another method may prefer another site, spin or path than r²SCAN's. DD-PBE0 is PBE0 with 1/ε∞ of exact exchange, here 0.39. A full shell with a wide gap was tested for a magnetic state only in r²SCAN. There is no spin–orbit coupling, and no thermal or zero-point term. A cell's highest filled and lowest empty Kohn–Sham levels are given where they lie at the guest, shifted for its images, which can put them outside the gap.", "cells": "The film is modelled by 6 periodic cells, with no surface, which were chosen from 8 for a low energy, a wide gap and few dangling bonds. First the learned potential PET-MAD-S 1.6 quenched them from the melt at a median rate of about 70 K/ps, with springs to keep hot anions from pairing. r²SCAN, in an earlier build of our DFT code, then aged each by keeping whichever of over 100 local disturbances lowered it, and r²SCAN+rVV10 relaxed it to zero stress. This record uses 2 of them.", "check_against_measurements": "We found no measured energy of solution or charge level to check these against. Ten ions' bonds in silica, two silicate glasses and As₂Se₃ were a mean of 3.7% from those in X-ray absorption, and mostly too long, which missed our mark of 3%. The measured ions have compensating charges nearby, which these lack, and six are in a glass of another composition.", "known_errors": "Cells scatter by a median 0.14 eV, and in 10 trials another seed's first search moved the stablest energy by a mean of 0.15 eV (each about 6% of a typical one), and at worst by 0.65 eV. In cells four times as large, 9 energies at charge +1 moved by a mean of 0.02 eV (about 1%), 16 at +2 by 0.10 eV (2%), and 10 at higher charges by 0.25 eV (5%), and at worst by 0.53 eV. About a tenth of charged sites have a potential that is centred away from the guest, and can be further off. VASP's r²SCAN, at the same structures, differed from 21 energies of solution by a mean of 0.04 eV (1.5%). A search twice as hard found a site over 0.1 eV lower for 16 of 81 charges, and ended that much higher for 3. Real films have rarer and deeper sites, and other defects, than a few small cells do, and their density may differ.", "film_alone": {"atoms_in_a_cell": {"Al": 28, "O": 70, "Si": 14}, "density_g_per_cm3": 2.85, "r²SCAN_permittivity_at_Γ_as_a_median_of_three_cells": {"static": 6.53, "optical": 2.55}, "gap_at_Γ_eV": {"r²SCAN": 4.64, "r²SCAN+rVV10": 4.55, "PBEsol": 3.92, "HSE06": 5.75, "DD-PBE0": 7.94}}, "definitions": "An energy of solution is that of moving one atom from its own crystal (fcc Sr, relaxed in each semilocal method on a dense mesh), or from the vacuum, to the lowest site found in a cell. Any electrons go to or from the middle of that method's gap. A real contact sets another Fermi level, and each eV higher adds the charge × 1 eV, so a negative energy needn't mean that the metal dissolves. A charge is the whole cell's, and needn't be the guest's oxidation state. Its images are corrected by Kumagai and Oba's scheme. Charges from 0 to +2 were tried. A learned potential relaxed over 100 starts in a cell, in its voids and its bonds, and at each charge r²SCAN relaxed the lowest few and some others. In cell 1 r²SCAN also started from low sites found there for Mo and Ca. In cell 2 r²SCAN also started from low sites found there for Ca and In. The guest replaces no atom, so a slow reaction with the film could end lower. A charge has values only if r²SCAN leaves no loose electron, hole or spin in the film in at least half of the cells, though the film's own bonds may take up or give a pair of electrons. A level under 0 or over the gap lies in a band. Two of the film's atoms count as bonded up to 0.33 Å over their covalent radii's sum, unless both are Si, Ge, B or P and they share two or more N, O or C neighbours. A bond is listed as broken or made only if their distance also changes by over 0.5 Å, and a metal's contacts with metals, Si or Ge aren't listed.", "stablest_charge_at_mid-gap": {"r²SCAN": "+2", "r²SCAN+rVV10": "+2", "PBEsol": "+2", "HSE06": "+2", "DD-PBE0": "+2"}, "its_mean_energy_of_solution_eV": {"from_its_crystal": {"r²SCAN": -4.02, "r²SCAN+rVV10": -4.36, "PBEsol": -4.01}, "from_the_free_atom": {"r²SCAN": -5.85, "r²SCAN+rVV10": -6.34, "PBEsol": -5.82, "HSE06": -5.83, "DD-PBE0": -6.43}}, "mean_charge_levels_over_the_valence_edge_eV": {"r²SCAN": {"+2/0": 3.49}, "r²SCAN+rVV10": {"+2/0": 3.47}, "PBEsol": {"+2/0": 3.1}, "HSE06": {"+2/0": 4.32}, "DD-PBE0": {"+2/0": 5.69}}, "methods_agree_on": {"the_stablest_charge": true, "the_sign_from_its_crystal": true, "the_sign_from_the_free_atom": true}, "by_charge": {"0": {"mean_from_its_crystal_eV": {"r²SCAN": -1.67, "r²SCAN+rVV10": -1.96, "PBEsol": -1.74}, "mean_from_the_free_atom_eV": {"r²SCAN": -3.5, "r²SCAN+rVV10": -3.94, "PBEsol": -3.55, "HSE06": -2.93, "DD-PBE0": -2.99}, "r²SCAN_lowest_sites": {"cell 1": {"from_its_crystal_eV": -1.5, "film's_bonds_changed": {"broken": {"Al–O": 4, "Si–O": 1}, "made": {"Al–O": 2, "Si–O": 1}}, "neighbours_Å": "O 2.43, O 2.44, O 2.63, O 2.64, O 2.68, O 2.71, O 2.85", "guest's_Bader_charge_e": 1.69, "cell's_moment_μB": 0, "highest_filled_level": {"over_the_film's_valence_edge_eV": 1.72, "share_on_the_guest": 0.0}, "atoms_within_3.6_Å_of_the_guest_xyz": "O -0.72 2.32 0.11; O 0.61 -1.88 -1.43; O 0.17 -1.10 2.39; O -2.20 -0.07 1.46; O 2.34 1.19 -0.55; O 1.98 0.50 1.79; O -1.60 -0.87 -2.20; Si -0.32 -1.67 -2.77; Si 1.15 0.07 3.09; Si 2.60 1.79 0.96; Si -1.42 2.86 -1.30; Al -2.77 -1.73 1.31; O -1.02 2.10 -2.71; O 1.55 2.97 1.28"}, "cell 2": {"from_its_crystal_eV": -1.84, "film's_bonds_changed": {"broken": {"Al–O": 2, "Si–O": 1}, "made": {"Si–O": 1}}, "neighbours_Å": "O 2.31, O 2.47, O 2.52, O 2.58, O 2.59, O 2.77", "guest's_Bader_charge_e": 1.66, "cell's_moment_μB": 0, "atoms_within_3.6_Å_of_the_guest_xyz": "O 1.44 -0.57 -1.71; O 1.93 -0.51 1.45; O 0.18 -2.30 1.00; O -0.11 2.49 0.64; O -2.32 0.95 0.63; O -2.25 -0.26 -1.59; Si 1.67 -2.12 1.67; Al -1.81 2.64 0.92; Al 0.72 -0.84 -3.29; Al -3.03 1.33 -1.14; O -2.76 -1.81 1.17; Al -3.06 -0.15 1.76; Al -1.42 -3.03 1.25"}}}, "+2": {"mean_from_its_crystal_eV": {"r²SCAN": -4.02, "r²SCAN+rVV10": -4.36, "PBEsol": -4.01}, "mean_from_the_free_atom_eV": {"r²SCAN": -5.85, "r²SCAN+rVV10": -6.34, "PBEsol": -5.82, "HSE06": -5.83, "DD-PBE0": -6.43}, "r²SCAN_lowest_sites": {"cell 1": {"from_its_crystal_eV": -3.94, "charge_correction_in_that_eV": 1.0, "film's_bonds_changed": {"broken": {"Al–O": 6}, "made": {"Al–O": 3, "Si–O": 1}}, "neighbours_Å": "O 2.37, O 2.57, O 2.57, O 2.61, O 2.68, O 2.68, O 2.93, O 2.97, O 3.06, O 3.11", "guest's_Bader_charge_e": 1.65, "cell's_moment_μB": 0, "atoms_within_3.6_Å_of_the_guest_xyz": "O 0.03 1.96 1.34; O 1.14 -2.23 -0.56; O 2.26 -0.27 1.21; O 0.88 2.12 -1.25; O -1.28 0.87 -2.19; O -2.68 -0.07 -0.03; O -1.46 -1.74 -1.85; O 0.67 -1.87 2.21; O -1.82 -0.82 2.32; Si 0.09 1.66 -2.58; O -1.28 -2.75 0.69; Al -0.56 -2.97 -0.85; Si -0.91 -2.21 2.15; O 0.79 0.21 -3.12; Al 0.99 3.07 0.28; Al 2.31 -2.17 1.04; Si -3.12 -0.33 1.51; Al -3.01 -0.82 -1.55; Al -1.06 -0.62 -3.27; Si 0.09 1.90 3.00"}, "cell 2": {"from_its_crystal_eV": -4.1, "charge_correction_in_that_eV": 1.2, "film's_bonds_changed": {"broken": {"Al–O": 1, "Si–O": 1}, "made": {"Si–O": 1}}, "neighbours_Å": "O 2.50, O 2.52, O 2.64, O 2.66, O 2.74, O 2.83, O 2.89, O 2.90, O 2.96", "guest's_Bader_charge_e": 1.69, "cell's_moment_μB": 0, "atoms_within_3.6_Å_of_the_guest_xyz": "O -0.13 -1.48 -2.01; O -2.24 -0.83 -0.80; O 1.88 0.15 1.85; O 0.78 1.49 -2.06; O 0.08 -1.48 2.30; O -1.26 2.29 1.10; O 0.96 -2.72 0.03; O 1.33 2.43 0.85; O 2.81 0.80 -0.46; Si 2.56 1.36 1.03; Si 0.86 -2.69 -1.59; Al -1.85 -1.27 -2.47; Si -0.04 3.32 0.81; Si 1.67 -1.15 2.75; O -1.52 0.48 -3.06; Al 0.00 -3.13 1.47; Si -3.50 -0.04 -0.22; Si -0.03 1.14 -3.41"}}}}, "charges_with_no_value": {"+1": "In r²SCAN an electron lies in the film, away from the guest, in most or all of the cells."}, "doubts": ["Some of these results are doubtful; see the notes after them."], "notes_on_the_results": {"doubts": ["At charge 0 in cell 2, in r²SCAN, r²SCAN+rVV10, PBEsol and HSE06, an electron lies in the film, away from the guest."]}, "run_times": ["the guest's starting places, by geometry alone, 2 runs: 6 to 8 s each on 4 vCPUs (AMD EPYC 9755).", "relaxations with a learned potential, and not DFT, 12 runs (113 atoms): 5 to 18 s each on one shared H100.", "relaxations at each charge, in r²SCAN at the searches' cutoff, in our DFT code, 2 runs (113 atoms): 25 to 41 s each on one H100.", "relaxations at each charge, in r²SCAN at the searches' cutoff, in our DFT code, 6 runs (113 atoms): 16 to 96 s each on 4 vCPUs (AMD EPYC 9755).", "single points in r²SCAN, then r²SCAN+rVV10, then PBEsol, with the search for lower states, in our DFT code, 6 runs (112 to 113 atoms): 40 to 127 s each on 8 vCPUs (AMD EPYC, AMD EPYC 9755).", "single points in HSE06, then DD-PBE0, with the search for lower states, in our DFT code, 2 runs (112 atoms): 13 to 15 s each on one H200.", "relaxations of the film with the guest taken out, in r²SCAN at the searches' cutoff, in our DFT code, 2 runs (112 atoms): 226 to 323 s each on 4 vCPUs (AMD EPYC 9755).", "single points in r²SCAN, with the search for lower states, in our DFT code, 2 runs (112 atoms): 46 to 51 s each on 8 vCPUs (AMD EPYC 9755).", "single points in HSE06, then DD-PBE0, with the search for lower states, in our DFT code, 4 runs (113 atoms): 19 to 26 s each on one H100.", "the free atom in r²SCAN, in our DFT code (1 atoms): 42 s on 8 vCPUs (AMD EPYC).", "the free atom in r²SCAN+rVV10, in our DFT code (1 atoms): 44 s on 8 vCPUs (AMD EPYC).", "the free atom in PBEsol, in our DFT code (1 atoms): 8 s on 8 vCPUs (AMD EPYC).", "the free atom in HSE06, in our DFT code (1 atoms): 36 s on 8 vCPUs (AMD EPYC).", "the free atom in DD-PBE0, in our DFT code (1 atoms): 54 s on 8 vCPUs (AMD EPYC 9755).", "the guest's own crystal, relaxed in r²SCAN, in our DFT code (1 atoms): 41 s on 8 vCPUs (AMD EPYC).", "the guest's own crystal, relaxed in r²SCAN+rVV10, in our DFT code (1 atoms): 44 s on 8 vCPUs (AMD EPYC).", "the guest's own crystal, relaxed in PBEsol, in our DFT code (1 atoms): 12 s on 8 vCPUs (AMD EPYC)."]}